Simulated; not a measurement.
{"step": "CF3* → CF2* + F*", "face": "Ir(111)", "about": "Part of a network of reactions for the thermal atomic layer deposition of Ir on itself. The slab was cut from the crystal at rev-vdW-DF2's lattice (a = 3.859 Å), and is 11.1 Å thick, with its lowest 67% of atoms held. In rev-vdW-DF2's tests of this slab with Cl, CO and an adatom, a finer k-mesh than the energies' moved an energy of adsorption by up to 0.02 eV (1.0%), a wider cell (where the site was the same) by 0.05 eV (2.3%), and more held layers by 0.06 eV (2.9%), where the percentages are of those energies' mean size.", "method": "Plane-wave PAW DFT in our DFT code. rev-vdW-DF2 made the structures and vibrations, from starts that learned potentials proposed, and r²SCAN+rVV10, optB88-vdW and RPBE are single points on those structures. optB88-vdW is close kin to rev-vdW-DF2, so their agreement shows little, and RPBE has no dispersion, so it binds large fragments too weakly. A star marks what is adsorbed. Each fragment is alone in its cell on a clean face, where a film that grows is crowded and rough. Energies are electronic, with no zero-point energy unless they say so. The slab is Ir96, with its lowest 64 atoms held, in a cell of 1.03 nm² by 27.5 Å, with a dipole correction. Its k-mesh is 2×2 shifted for structures and 3×3 shifted for energies, which are extrapolated from a Gaussian smearing of 0.2 eV. Each energy had a search for lower electronic states. rev-vdW-DF2's also tested for a magnet, and the other methods have spin only where it found one. Wavenumbers are with the slab held still, so by the reduced mass the stretch of a bond to one of its atoms is too low, by up to about half where that atom is much the lighter. Reactants and products are each at their lowest found, and apart, from runs that aren't among those timed here. Atoms count as bonded within 1.22 times the sum of their covalent radii plus 0.1 Å, and hollows of different stacking aren't told apart.", "search": "The learned potential PET-MAD began 18 scans and 40 guesses with the bonds half made, and refined the lowest, which it also tried at 24 other places. Another learned potential climbed from 32 copies of the lowest tops. DFT tried 1 of the lowest paths, and a lower one may exist. Moves between sites and conformers are taken to be faster than the step. One calculator jumped between all these structures, which is the likely cause of any warning on its trajectory's energy.", "known_errors": ["Against 15 barriers of small molecules on Ru, Rh, Ir and NiAl, derived from measurements (three are those of functionals that match molecular beams, one of them RPBE), the mean absolute error was 0.41 eV (46% of the mean size) in rev-vdW-DF2, 0.50 (55%) in r²SCAN+rVV10, 0.35 (39%) in optB88-vdW and 0.16 (18%) in RPBE. On average rev-vdW-DF2 put the 7 from the gas 0.56 eV (77%) too low, the 5 splittings on the surface 0.29 eV (31%) too low and the 3 recombinations 0.28 eV (22%) too high. In rev-vdW-DF2, 29 differences between them of over 0.2 eV (0.87 on average) were 58% off, and 86% had the right sign. So rev-vdW-DF2 missed our pass mark (0.2 eV and 25%, with differences under 50% off and 85% right in sign). RPBE met it. Trends between faces are barely tested. No measured case had a halogen, a precursor or a large ligand, or was on Mo or a silicide.", "A random 162 steps were searched again on PET-MAD alone, about three times as hard and from another seed. In rev-vdW-DF2 its top was over 0.1 eV lower (about 14% of a typical barrier) in 24, and that much higher in 11. Only 10 of the lower ones were converged saddles that lead to the products, and those were at most 0.5 eV lower.", "As a test of the program alone, VASP made r²SCAN+rVV10 single points on the same structures for 1099 steps of smaller fragments without spin. Its barriers differed from our DFT code's by a mean 0.004 eV (0.6% of their mean size), and by at most 0.03."], "outcome": "The top is a saddle that was converged on DFT's forces, with a negative curvature along its mode. DFT relaxations from its two sides gave the structures before and after it. Those could stop at 0.05 eV/Å, so either may be a shelf and no true minimum.", "top_above_the_reactants_eV": {"rev-vdW-DF2": 0.32, "r²SCAN+rVV10": 0.29, "optB88-vdW": 0.31, "RPBE": 0.42, "range": "0.13 eV, 39% of their mean size (0.03 eV without RPBE)"}, "reaction_energy_eV": {"rev-vdW-DF2": 0.13, "r²SCAN+rVV10": 0.13, "optB88-vdW": 0.14, "RPBE": 0.22, "range": "0.09 eV, 58% of their mean size (0.01 eV without RPBE)", "signs": "agree"}, "rates": {"about": "By transition-state theory, at kT/h over the highest in free energy of the top and the two sides, with no tunnelling, diffusion or count of equivalent paths. Where two fragments meet, a constant is per site, and is to be multiplied by both coverages. The adsorbate's atoms vibrate harmonically on a rigid slab, with imaginary modes and those under 50 cm⁻¹ raised to that, which understates the entropy of what is loosely bound.", "°C": [200, 300, 400], "forward": {"rev-vdW-DF2_zero_point_change_to_the_top_eV": -0.04, "rev-vdW-DF2_prefactor_over_the_top_at_300_°C_per_s": "1.9e+12", "log10_rate_constant_per_s": {"rev-vdW-DF2": [9.3, 9.8, 10.2], "r²SCAN+rVV10": [9.6, 10.1, 10.4], "optB88-vdW": [9.3, 9.8, 10.2], "RPBE": [8.2, 8.9, 9.4], "range": [1.4, 1.2, 1.0], "range_without_RPBE": [0.3, 0.3, 0.2]}}, "backward": {"rev-vdW-DF2_zero_point_change_to_the_top_eV": 0.01, "rev-vdW-DF2_prefactor_over_the_top_at_300_°C_per_s": "3.2e+12", "log10_rate_constant_per_s": {"rev-vdW-DF2": [10.4, 10.8, 11.0], "r²SCAN+rVV10": [10.7, 11.0, 11.2], "optB88-vdW": [10.5, 10.9, 11.1], "RPBE": [10.3, 10.7, 10.9], "range": [0.4, 0.3, 0.3], "range_without_RPBE": [0.3, 0.2, 0.2]}}}, "in_rev-vdW-DF2": {"apart": {"CF3*": "C to 1 Ir", "F*": "F to 1 Ir", "CF2*": "C to 2 Ir"}, "along_the_path": {"before": {"eV_against_the_top_on_the_structures_mesh": -0.31, "parting_C2–F3_Å": 1.37, "bonded": "C to 1 Ir"}, "top": {"eV_against_the_top_on_the_structures_mesh": 0.0, "parting_C2–F3_Å": 1.81, "bonded": "C to 1 Ir; F to 1 Ir"}, "after": {"eV_against_the_top_on_the_structures_mesh": -0.25, "parting_C2–F3_Å": 2.7, "bonded": "C to 1 Ir; F to 1 Ir"}}, "at_the_top": {"bonds_to_the_slab_Å": {"C2–Ir(s)": [1.98], "F3–Ir(s)": [2.14]}, "own_bonds_Å": {"F1–C2": 1.32, "C2–F4": 1.32}, "bader_charge_e": -0.46, "bader_charges_e": {"F1": -0.63, "C2": 1.35, "F3": -0.55, "F4": -0.63}, "work_function_eV": {"clean": 5.75, "with_it": 5.86}, "d_band_centre_of_the_bonded_atoms_when_clean_eV": -2.13, "largest_move_of_a_slab_atom_Å": 0.17, "wavenumbers_cm-1": "268i 64 92 118 244 276 340 348 538 658 1114 1126", "structure_Å": "F1 0.00 0.00 2.87; C2 0.17 1.07 2.10; F3 1.98 1.06 2.12; F4 0.01 2.14 2.87; Ir(s) -0.26 1.07 0.17; Ir(s) 2.48 1.08 0.04"}}, "run_times": ["a search for a fragment's poses with the learned potential PET-MAD (100 atoms): 570 s on 16 vCPUs (AMD EPYC).", "a search for a step's saddles with the learned potential PET-MAD (100 atoms): 1,277 s on 16 vCPUs (Intel Xeon).", "rev-vdW-DF2 search for a saddle and its ends in our DFT code, with the learned potential PET-MAD choosing the steps (100 atoms): 601 s on 16 vCPUs (AMD EPYC).", "rev-vdW-DF2 relaxation of a slab in our DFT code (96 atoms): 58 s on 16 vCPUs (AMD EPYC).", "rev-vdW-DF2 single point on a slab in our DFT code, with a search for lower electronic states, 3 runs (96 to 100 atoms): 30 to 1,095 s each on 16 vCPUs (AMD EPYC, Intel Xeon).", "r²SCAN+rVV10 single point on a slab in our DFT code, with a search for lower electronic states, 2 runs (96 to 100 atoms): 206 to 454 s each on 16 vCPUs (AMD EPYC).", "optB88-vdW single point on a slab in our DFT code, with a search for lower electronic states, 2 runs (96 to 100 atoms): 52 to 99 s each on 16 vCPUs (AMD EPYC).", "RPBE single point on a slab in our DFT code, with a search for lower electronic states, 2 runs (96 to 100 atoms): 39 to 120 s each on 16 vCPUs (AMD EPYC, Intel Xeon).", "searches for saddles and their ends with a learned potential, and not DFT (100 atoms): 14 s on one shared H100.", "rev-vdW-DF2 force constants of an adsorbate by finite differences in our DFT code (100 atoms): 1,857 s on 16 vCPUs (Intel Xeon)."]}